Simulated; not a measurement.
{"formula": "PtCu4Au4", "space_group": "I4/mmm", "property": "Mössbauer parameters", "of": {"nucleus": "197Au"}, "method": {"name": "r²SCAN", "program": "dft", "known_error": "Those of linear gold(I) were 11 to 38% too small, and those of square-planar gold(III) up to 1.9 mm/s off, most of all where the measured one is near zero."}, "notes": ["Spin–orbit coupling is left out, which can move the gradients at and beside Pt and Au. In our tests it moved some heavy elements' by next to nothing, and Bi's in Bi₂Se₃ by over half."], "structure": {"cell": {"a": 8.486, "c": 3.68}, "sites": [["Pt", "2a", 0, 0, 0], ["Cu", "8h", 0.335, 0.335, 0], ["Au", "8i", 0.3208, 0, 0]], "relaxed_in": "r²SCAN", "starting_structure": "a calculated one from the Alexandria database"}, "values": {"sites": {"Au": {"isomer_shift_mm_per_s": null, "quadrupole_splitting_mm_per_s": -0.93, "Vzz_1e21_V_per_m2": -8.81, "asymmetry": 0.06, "Vzz_axis": "at right angles to c (towards a neighbouring Pt)"}}}, "ground_state": {"method": "r²SCAN", "program": "dft", "energy_above_hull_meV_per_atom": 28, "magnetic_order": "none"}, "notes_on_the_results": {"notes": ["The parameters are for atoms at rest. Velocities are for the γ ray of 77.3 keV. The splitting has the sign of eQVzz, for the ground level's tabulated quadrupole moment Q of +547 mb (Stone, IAEA, INDC(NDS)-0833, 2021).", "At Au the isomer shift comes out as +1.22 mm/s.", "By Löwdin's projections in the DFT code, Au's d orbitals hold 9.75 electrons, and dxy + dx²−y² − (dxz + dyz)/2 − dz² is +0.02, with z along the axis of Vzz. These counts move charge from anions to cations, so they compare only between sites with like neighbours, and to about 0.03 electron. A positive imbalance makes Vzz more positive, but uneven p orbitals, which aren't counted, often outweigh it.", "The isomer shift is against a source in Pt, from the density at the nucleus by a straight line that is fitted to the measured shifts of 12 sites. It misses those by nearly a fifth of their range, so the shift isn't given as a value."]}, "run_times": {"this_property": ["r²SCAN single point with electric field gradients (9 atoms, 3,000 k-points): 52 s on 4 vCPUs (Intel Xeon).", "r²SCAN single point with electric field gradients on a coarser k-mesh as a check (9 atoms, 1,440 k-points): 75 s on 4 vCPUs (Intel Xeon).", "r²SCAN single point (9 atoms, 648 k-points): 32 s on 4 vCPUs (AMD EPYC).", "Together these used 11 vCPU-minutes."]}}